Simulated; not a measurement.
{"formula": "TeSe5", "space_group": "C2", "property": "point defect", "of": {"defect": "I on Se's site", "site": ["Se", "4c", 0.1146, 0.6126, 0.3391]}, "method": {"name": "r²SCAN+rVV10 supercell at one k-point, searched from several starting structures in PBEsol, corrected for its size, and set against HSE06's band edges", "program": "VASP 6.6.1, with our DFT code for the band edges and the permittivity, and pydefect 0.10.1 for the correction", "known_error": "Twenty donors' levels were 0.15 eV from measured ones on average, but the seven deeper than 0.1 eV were 0.4 off and the worst 1.4; formation energies were 0.5 eV off for Schottky and Frenkel pairs, nearly all in halides, and a like calculation of neutral oxygen vacancies was 0.8 eV off."}, "notes": ["I₂ is taken as no richer than at 1000 K and 1 bar, and all else is at 0 K.", "The remaining notes are on the crystal's structure and ground state.", "Without spin–orbit coupling, a narrow gap in r²SCAN+rVV10 of a compound of Sb, Te, Hg or Tl can be too wide as well as too narrow."], "caution": "Some of these results are doubtful; see the notes after them.", "values": {"host_band_gap_eV": 1.38, "stable_charges": [1, 0, -1, -3], "transition_levels": [{"charges": "+1/0", "above_valence_band_eV": 0.85, "below_conduction_band_eV": 0.53}, {"charges": "0/-1", "above_valence_band_eV": 0.92, "below_conduction_band_eV": 0.46}, {"charges": "-1/-3", "above_valence_band_eV": 1.21, "below_conduction_band_eV": 0.17}], "formation_energy_with_fermi_level_at_valence_band_top_eV": {"+1": 1.18, "0": 2.02, "-1": 2.94, "-2": 4.34, "-3": 5.36}, "formation_energy_with_fermi_level_in_mid_gap_eV": 1.87, "growth_for_these_energies": {"favours_the_defect": "most", "chemical_potentials_from_elements_at_0_K_eV": {"I": -1.06, "Se": 0.0}, "in_equilibrium_with": ["I₂ gas at 1000 K and 1 bar", "elemental Se"]}, "unpaired_electrons": {"+1": 0, "0": 1, "-1": 0, "-3": 0}, "capture_of_a_carrier": {"charge_before": 0, "captures": "hole", "zero_phonon_line_eV": 0.85, "relaxation_energy_eV": 0.33, "mean_phonon_energy_meV": 9, "huang_rhys_factor": 36.5, "classical_barrier_to_nonradiative_capture_eV": 0.2, "emission_peak_if_radiative_eV": 0.51, "emission_width_at_300_K_eV": 0.31}}, "structure": {"cell": {"a": 7.542, "b": 4.278, "c": 10.382, "beta": 90.66}, "sites": [["Te", "2a", 0, 0, 0], ["Se", "2b", 0, 0.9516, 0.5], ["Se", "4c", 0.1146, 0.6126, 0.3391], ["Se", "4c", 0.1149, 0.6164, 0.824]], "relaxed_in": "r²SCAN+rVV10", "starting_structure": "a calculated one, made by putting other elements into a structure from the Materials Project or the Crystallography Open Database and relaxing it with the learned potential PET-OMat"}, "ground_state": {"method": "r²SCAN+rVV10", "program": "our DFT code", "energy_above_hull_meV_per_atom": 1, "magnetic_order": "none"}, "notes_on_the_results": {"notes": ["Charges from +1 to −3 were calculated, in a supercell of 48 atoms whose images lie 11.4 Å apart. There, at one mean-value k-point, away from Γ, VASP relaxed 22 defect structures with PBEsol, and then, with r²SCAN+rVV10, the best at each charge that the defect held. A relaxation stops, often at its first step in the second functional, once it is predicted to gain under 4 meV more in the first or 8 meV in the second, and that gain is counted. One that runs out of steps may have up to 50 meV left. The size correction (after Kumagai and Oba) uses a static permittivity of 12.1 to 19.0 by axis. Of three sites it is on the one that is lowest at a charge of +1, by 0.09 and 0.20 eV in PBEsol. Its other charges were started only there, and on another site its levels may differ. Of the five sites that Se has, only three were calculated.", "Aligned by the mean electrostatic potential, HSE06's valence-band top lies 0.20 eV below r²SCAN+rVV10's, and its conduction-band bottom 0.27 eV above r²SCAN+rVV10's, whose gap is 0.90 eV with the supercell's settings. These values leave out spin–orbit coupling, which narrows the ground state's gap by 0.03 eV. Unless it is said below, a deep level stays put while those edges move, so its depth changes by that edge's shift.", "The level (−1/−3) takes more than one electron at once (negative U), and there the charge −2 lies 0.19 eV higher.", "At a charge of +1, it has 2 Se at 2.73 to 2.91 Å, where Se had 2 Se at 2.38 to 2.41 Å. At a charge of 0, with one unpaired electron and 45% of the atoms' spin on one Se, it has 2 Se at 2.65 to 3.20 Å, where Se had 2 Se at 2.38 to 2.41 Å, and lies 0.3 Å off the site. At a charge of −1, it has 1 Se at 2.74 Å, where Se had 2 Se at 2.38 to 2.41 Å (of which 1 Se is now 3.55 Å away), and one Se atom has moved 1.5 Å away from the defect's site. At a charge of −3, it has 8 Se at 3.08 to 3.74 Å, where Se had 6 Se at 2.38 to 3.78 Å, and lies 1.1 Å off the site, and one Se atom has moved 1.6 Å away from the defect's site.", "These energies put the crystal 1 meV per atom above its competing phases of other formulas, which is within the functional's error, so it is taken as level with them, which narrows the chemical potentials' range or fixes them.", "At a charge of 0 the defect can capture a hole from the valence-band top, which frees 0.85 eV. The atoms then move, by 7.5 amu^½ Å in mass-weighted distance, and give 0.33 eV to phonons, so the emission peaks at 0.51 eV. By the forces that set off that motion, the phonons' mean energy is 9 meV, and so the Huang–Rhys factor is 37. That makes the band 0.13 eV wide at half its height in the cold, and 0.31 eV at 300 K. The two states' parabolas cross 0.20 eV up, which is the classical barrier to capture without light. Any error in HSE06's gap passes into these energies. Stiff modes rule the phonons' mean energy, so the Huang–Rhys factor is a lower bound. In our tests in GaN, this method's emission peaks were 0.15 to 0.9 eV too low.", "At a charge of −3 at least one starting structure didn't settle, or rearranged the whole cell, and is left out. That near the conduction-band bottom, and at so high a charge, (−1/−3) may not lie in the gap at all, given the error of the correction for the cell's size.", "The level (−1/−3) lies inside r²SCAN's own conduction band, and would leave the gap if it moved with that edge to HSE06's. The charge 0 is stable by only 0.04 eV, which is within this method's error, so it may not be stable at all. Only the nearest neighbours are listed, so longer bonds may be left out.", "The remaining notes are on the crystal's structure and ground state.", "The crystal's relaxation began in space group P1 with 6 atoms in the primitive cell, and ended within 0.03 Å of the higher symmetry of space group C2."]}, "run_times": {"this_property": ["Our DFT code, r²SCAN single point, 2 runs (6 atoms): 14 s (60 k-points) and 28 s (252 k-points) on 4 vCPUs (Intel Xeon).", "Our DFT code, r²SCAN single point with band energies, 5 runs (6 atoms): from 8 s (60 k-points, bands at 15 k-points) to 53 s (60 k-points, bands at 166 k-points) on 4 vCPUs, summing to 2.1 min.", "Our DFT code, HSE06 single point with band energies (6 atoms, 96 k-points, bands at 7 k-points): 2.3 min on 16 vCPUs (Intel Xeon).", "Our DFT code, r²SCAN DFPT Γ-point phonons, permittivity and Born charges with their ground state (6 atoms, 168 k-points, 1,014-point k-mesh for the density and further k-points of its own for the field's response): 5.0 min on 16 vCPUs (Intel Xeon).", "pydefect, finite-size charge corrections, 25 runs: 2 to 4 s each on 4 vCPUs (AMD EPYC), summing to 71 s.", "Its runs, timed or not, include those on the perfect crystal, and any on an element, but not those behind its hull of competing phases."]}}